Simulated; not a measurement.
{"formula": "SbF3", "space_group": "C2/m", "property": "spin–orbit splittings at the band edges", "method": {"name": "r²SCAN with spin–orbit coupling", "program": "dft", "known_error": "In our tests on 11 semiconductors with no atom heavier than tellurium, r²SCAN's split-off energies were typically 5% under the measured ones (in Carrier and Wei, arXiv:cond-mat/0403409), while its gaps are usually too narrow, and its spin splittings have had only one test against measurement (Sakano et al., arXiv:1205.3005)."}, "notes": ["The bands, and so the gap, were made self-consistent with spin–orbit coupling, with no atom moved.", "The crystal has an inversion, which with time reversal keeps every level twofold, so no band's spins are split.", "Coordinates of k are in the reciprocal axes of the conventional cell.", "The remaining notes are on the crystal's structure and ground state.", "The gap of a halide in r²SCAN+rVV10 is typically 25 to 35% too narrow, by our tests."], "structure": {"cell": {"a": 8.146, "b": 7.089, "c": 4.296, "beta": 90.72}, "sites": [["Sb", "4i", 0.2393, 0, 0.4017], ["F", "4i", 0.0859, 0, 0.742], ["F", "8j", 0.137, 0.3162, 0.3221]], "relaxed_in": "r²SCAN+rVV10", "starting_structure": "a calculated one from the Alexandria database"}, "values": {"r²SCAN_gap_without_the_coupling_eV": 4.55, "r²SCAN_gap_with_the_coupling_eV": 4.52, "valence_top_at": "zone-boundary point k = (1, 0, −0.5)", "conduction_bottom_at": "zone-boundary point k = (1, 0, 0)", "valence_spin_splitting_meV": 0, "valence_spin_splitting_coefficient_α_eV_Å": 0, "conduction_spin_splitting_meV": 0, "conduction_spin_splitting_coefficient_α_eV_Å": 0}, "measured": ["Measured on SbF3 (Ama2): optical gap 4.3 eV (UV-vis-NIR absorption edge)."], "ground_state": {"method": "r²SCAN+rVV10", "program": "dft", "energy_above_hull_meV_per_atom": 38, "magnetic_order": "none"}, "notes_on_the_results": {"notes": ["Without the coupling, neither edge is a threefold level that lies clear of the other bands, so no split-off energy is given.", "The remaining notes are on the crystal's structure and ground state.", "The crystal lies 38 meV per atom above another structure of this formula, a measured one (COD 1527327) in space group Ama2."]}, "run_times": {"this_property": ["r²SCAN single point, 2 runs (8 atoms): 6 s (90 k-points) and 10 s (336 k-points) on 4 vCPUs (Intel Xeon).", "r²SCAN single point with band energies, 4 runs (8 atoms, 90 k-points): from 7 s (bands at 15 k-points) to 15 s (bands at 150 k-points) on 4 vCPUs (Intel Xeon), summing to 37 s.", "r²SCAN+SOC single point with band energies (8 atoms, 90 k-points, with a search for the band edges over many further k-points): 7 s on 16 vCPUs (Intel Xeon).", "Together these used 5.4 vCPU-minutes."]}}